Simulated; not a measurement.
{"title": "SiH₃Cl(g) → SiH₃* + Cl*, at two neighbouring atoms of a step's edge (bare Si and bare Si) on otherwise H-covered Si(001)-2×1 with unrebonded SB steps", "sort": "dissociative adsorption", "process": "epitaxy on Si from the vapour, or its doping, pretreatment or contamination", "equation": "SiH₃Cl(g) → SiH₃* + Cl*", "surface": "H-covered Si(001)-2×1 with unrebonded SB steps: a strip of the top layer, three dimers long, that repeats every eight surface spacings. The steps cross its dimer rows, and each atom of their edges keeps a dangling bond. Each dangling bond bears H, except at the reacting site. The site is two neighbouring atoms of a step's edge (Si and Si), which are bare. What it costs to uncover a site isn't counted. In the equation, * marks a group on the surface.", "molecules": ["chlorosilane"], "series": [{"series": "dissociative adsorption, as the face changes (reaction: SiH₃Cl(g) → SiH₃* + Cl*; crystal: Si; cover of the other sites: H)", "what_changes": "the face", "here": "(001)-2×1 with unrebonded SB steps, at two neighbouring atoms of a step's edge (bare Si and bare Si)"}, {"series": "dissociative adsorption, as the reaction changes (crystal: Si; face: (001)-2×1 with unrebonded SB steps; cover of the other sites: H; at two neighbouring atoms of a step's edge (bare Si and bare Si))", "what_changes": "the reaction", "here": "SiH₃Cl(g) → SiH₃* + Cl*"}], "method": {"slab": "The slab has 7 atomic layers, and was built at the bulk's r²SCAN+rVV10 lattice constants. Its lowest two layers are held, as is the underside's ending of H. The top's reconstruction and cover were chosen, and weren't tested against others. For this record DFT relaxed all but the 128 held atoms of the slab's 302 (Si₂₀₄H₉₈), in a periodic cell of 15.37 by 30.75 Å at 90° (4.73 nm²) that is 25 Å high.", "dft": "Plane-wave PAW DFT in our DFT code, with a cutoff of 510 eV (around which the plane waves fade out), the single k-point (0.25, 0.25), Gaussian smearing of 0.02 eV and a dipole correction. Each gas is one molecule in a box, at the same cutoff. Structures were converged on r²SCAN+rVV10's own forces, to 0.03 eV/Å unless a doubt says otherwise, by our optimiser, in which a learned potential only chooses the next point. Each energy is then a single point with a search for lower electronic states, magnetic ones included. The values in HSE06-D3(BJ), rev-vdW-DF2 and RPBE are such single points on r²SCAN+rVV10's structures, and not those methods' own minima or saddles. RPBE has no dispersion term, so can put a state that dispersion binds, as it does a large adsorbed molecule, far too high.", "search": "Paths were searched with the potential PET-MAD (PET-MAD-S 1.6, learned from r²SCAN without spin), with D3(BJ) added. From 2 choices of reacting atoms it relaxed 97 poses with the bonds half made, tried to climb from 4 of them to saddles, and drove the bonds from 10 other starts, and found 10 paths, repeats included. DFT puts this surface lowest with parallel spins on its two bare atoms, but the potential knows no spin and searched on the closed shell's structure, so a radical's route could have been missed. 3 of the lowest paths were then tried in DFT. The record gives one that runs downhill from the gas if there is one, and otherwise the lowest, preferring those without side reactions. Each saddle has a negative curvature in DFT, and was followed down on both sides. A lower path, or another reaction altogether, may exist. Any barrier between the gas and the path's start wasn't searched for in DFT.", "zero_point_terms": "They are harmonic, from the vibrations of 14 atoms at and around the reacting bonds, with all the others held. Each is for r²SCAN+rVV10's own states, and needn't suit a method whose value is between others."}, "known_errors": ["This sort of step missed our check against measurements. Against 3 measured activation energies of hydrides' and HCl's sticking on Si(001) and Ge(001), with zero-point terms added and the lowest of our mechanisms for each, r²SCAN+rVV10 was off by 0.33 eV on average (98% of their mean size), and too low in each. On the same structures the error was 0.26 eV (77%) in HSE06-D3(BJ), 0.21 eV (62%) in rev-vdW-DF2, 0.19 eV (57%) in RPBE. An apparent activation energy of sticking is only a rough measure of the saddle's energy from the gas.", "In 94 random steps of this kind, a second search with two to four times the tries found a path more than 0.1 eV lower, or one with no barrier, in 6, where barriers averaged 1.0 eV. Six slower ones hadn't ended, and neither search can find a mechanism that wasn't among its routes.", "On our structures, mostly of non-metals, VASP's single points repeated 133 of r²SCAN+rVV10's barriers to 0.008 eV on average (1% of their mean size), and 159 reaction energies to 0.012 eV (1%). A finer k-mesh moved such values by under 0.01 eV on average (under 1%), and by 0.17 eV at most.", "Energies are electronic ones, extrapolated to no smearing, with no zero-point, thermal or entropy terms and no spin–orbit coupling. They hold for this slab and coverage, and the slab's size wasn't varied for this case."], "doubts": ["Some of these results are doubtful; see the notes after them."], "reacting_bonds": {"site_and_mechanism": "SiH₃ goes to a surface Si atom and Cl to the other", "bonds_to_form": ["Si303–Si27", "Cl304–Si28"], "bonds_to_break": ["Si303–Cl304"]}, "outcome": "One saddle was found on the path.", "values": [{"quantity": "barrier", "definition": "The energy of the saddle less that of the adsorbed complex. The path itself starts 0.18 eV above the latter, and no barrier between those two was calculated.", "eV": {"r²SCAN+rVV10": 0.35, "HSE06-D3(BJ)": 0.25, "rev-vdW-DF2": 0.14, "RPBE": 0.42}, "agreement": "The slab's 3 methods with dispersion span 0.21 eV, or 60% of r²SCAN+rVV10's value.", "zero_point_term_to_add_eV": {"r²SCAN+rVV10": -0.02}}, {"quantity": "saddle's energy from the gas", "definition": "The energy of the saddle less that of the reactants apart. It's negative where the saddle lies below the gas's level.", "eV": {"r²SCAN+rVV10": 0.05, "HSE06-D3(BJ)": -0.19, "rev-vdW-DF2": -0.16, "RPBE": 0.67}, "agreement": "The slab's 3 methods with dispersion disagree on the sign, and span 0.24 eV. RPBE, without dispersion, has the same sign as r²SCAN+rVV10.", "zero_point_term_to_add_eV": {"r²SCAN+rVV10": 0.01}}, {"quantity": "reverse barrier", "definition": "The energy of the saddle less that of the path's end.", "eV": {"r²SCAN+rVV10": 2.36, "HSE06-D3(BJ)": 2.34, "rev-vdW-DF2": 2.18, "RPBE": 2.18}, "agreement": "The slab's 3 methods with dispersion span 0.18 eV, or 8% of r²SCAN+rVV10's value.", "zero_point_term_to_add_eV": {"r²SCAN+rVV10": -0.02}}, {"quantity": "largest rise", "definition": "Each method's own largest rise from one state to a later one, between the reactants and the products, among the states that it calculated. In r²SCAN+rVV10 it's from the adsorbed complex to the saddle.", "eV": {"r²SCAN+rVV10": 0.35, "HSE06-D3(BJ)": 0.25, "rev-vdW-DF2": 0.14, "RPBE": 0.67}, "agreement": "The slab's 3 methods with dispersion span 0.21 eV, or 60% of r²SCAN+rVV10's value.", "zero_point_term_to_add_eV": {"r²SCAN+rVV10": -0.02}}, {"quantity": "adsorption energy", "definition": "The energy of the adsorbed complex less that of the reactants apart. It's negative where the gas binds, before it reacts. Only places near the reacting sites were searched.", "eV": {"r²SCAN+rVV10": -0.3, "HSE06-D3(BJ)": -0.45, "rev-vdW-DF2": -0.3, "RPBE": 0.24}, "agreement": "The slab's 3 methods with dispersion agree on the sign, and span 0.15 eV, or 50% of r²SCAN+rVV10's value. RPBE, without dispersion, has the opposite sign to r²SCAN+rVV10.", "zero_point_term_to_add_eV": {"r²SCAN+rVV10": 0.03}}, {"quantity": "reaction energy", "definition": "The energy of the path's end less that of the reactants apart. It's negative where the step releases energy. The product is the minimum in which this path ends, and may not be the lowest.", "eV": {"r²SCAN+rVV10": -2.3, "HSE06-D3(BJ)": -2.53, "rev-vdW-DF2": -2.34, "RPBE": -1.51}, "agreement": "The slab's 3 methods with dispersion agree on the sign, and span 0.23 eV, or 10% of r²SCAN+rVV10's value. RPBE, without dispersion, has the same sign as r²SCAN+rVV10.", "zero_point_term_to_add_eV": {"r²SCAN+rVV10": 0.03}}], "rate_constants": {"about": "log₁₀ of rates in s⁻¹ over one saddle at one site, by harmonic transition-state theory. Each takes its method's energies, and r²SCAN+rVV10's quantum vibrations of the atoms that the zero-point terms cover, with those under 50 cm⁻¹ raised to that. The spread is that of the methods with dispersion. It isn't the whole error, since tunnelling, other paths, anharmonic motion and the other atoms' entropy are left out. None is given where a barrier is too low for the theory, or from a molecule that the method binds by under 3kT. They haven't been checked against measurements, and aren't rates of growth or etching.", "tables": [{"of": "From the gas over the saddle. It's for a free site and an ideal gas at 1 Torr, and holds while adsorbed molecules mostly desorb again. None is given where they would mostly fill the site.", "rates": [{"celsius": 400, "log10_per_second": {"r²SCAN+rVV10": 0.7, "HSE06-D3(BJ)": 2.6, "rev-vdW-DF2": 2.3, "RPBE": -3.8}, "spread_in_decades": 1.9}, {"celsius": 600, "log10_per_second": {"r²SCAN+rVV10": 1.0, "HSE06-D3(BJ)": 2.4, "rev-vdW-DF2": 2.3, "RPBE": -2.5}, "spread_in_decades": 1.4}, {"celsius": 800, "log10_per_second": {"r²SCAN+rVV10": 1.3, "HSE06-D3(BJ)": 2.4, "rev-vdW-DF2": 2.3, "RPBE": -1.6}, "spread_in_decades": 1.1}, {"celsius": 1000, "log10_per_second": {"r²SCAN+rVV10": 1.4, "HSE06-D3(BJ)": 2.4, "rev-vdW-DF2": 2.3, "RPBE": -1.0}, "spread_in_decades": 1.0}]}, {"of": "From the adsorbed complex over the saddle. The molecule can desorb instead, so this doesn't rank gases by how readily they react.", "rates": [{"celsius": 400, "log10_per_second": {"r²SCAN+rVV10": 9.0, "HSE06-D3(BJ)": 9.8, "rev-vdW-DF2": 10.6, "RPBE": null}, "spread_in_decades": 1.6}, {"celsius": 600, "log10_per_second": {"r²SCAN+rVV10": 9.6, "HSE06-D3(BJ)": 10.2, "rev-vdW-DF2": 10.8, "RPBE": null}, "spread_in_decades": 1.2}, {"celsius": 800, "log10_per_second": {"r²SCAN+rVV10": null, "HSE06-D3(BJ)": 10.4, "rev-vdW-DF2": null, "RPBE": null}}, {"celsius": 1000, "log10_per_second": {"r²SCAN+rVV10": null, "HSE06-D3(BJ)": 10.6, "rev-vdW-DF2": null, "RPBE": null}}]}, {"of": "Backwards from the path's end over the saddle.", "rates": [{"celsius": 400, "log10_per_second": {"r²SCAN+rVV10": -5.0, "HSE06-D3(BJ)": -4.9, "rev-vdW-DF2": -3.7, "RPBE": -3.7}, "spread_in_decades": 1.3}, {"celsius": 600, "log10_per_second": {"r²SCAN+rVV10": -1.0, "HSE06-D3(BJ)": -0.9, "rev-vdW-DF2": 0.1, "RPBE": 0.0}, "spread_in_decades": 1.1}, {"celsius": 800, "log10_per_second": {"r²SCAN+rVV10": 1.5, "HSE06-D3(BJ)": 1.6, "rev-vdW-DF2": 2.4, "RPBE": 2.4}, "spread_in_decades": 0.9}, {"celsius": 1000, "log10_per_second": {"r²SCAN+rVV10": 3.3, "HSE06-D3(BJ)": 3.4, "rev-vdW-DF2": 4.0, "RPBE": 4.0}, "spread_in_decades": 0.7}]}]}, "states": {"about": "All of these are r²SCAN+rVV10's, unless a key names another method. An atom's number is its place in the cell, and a bonded neighbour is any atom within about 1.3 times the sum of the covalent radii, which at a saddle can be a mere contact. Energies count from the surface before the step, with any arriving gas far away. An imaginary wavenumber is from DFT's curvature along a direction that the optimiser's model gave, so its size is a lower limit. Stiff vibrations are the harmonic ones above 1300 cm⁻¹, of the atoms around the reacting bonds alone. Bader's charges are left out where their basins were doubtful, and on a slab with covalent bonds between like atoms, where their signs can mislead. Löwdin's are on another scale, and are too positive by the electrons that their orbitals miss, as their mean shows. Atoms' moments are Hirshfeld's. A slab's gap and edges are those of the whole thin slab at its k-points, surface states and underside included, so they aren't the material's own. Those points omit Γ, so they can overstate even the slab's gap, and serve only to compare states. Where a molecule has no bound empty level, its LUMO is a state of its box. The dipole is the whole cell's, and is positive where its positive end is on top.", "in_order": [{"state": "the surface before the step", "is": "a minimum", "stiff_vibrations_per_cm": [2158, 2165], "bonded_neighbours_Å": {"Si27": "Si59 2.32, Si3 2.34, Si58 2.35", "Si28": "Si59 2.32, Si4 2.34, Si60 2.35"}, "loewdin_charges_e": {"Si27": 0.01, "Si28": 0.01, "mean of all atoms": 0.04}, "moments_muB": {"cell": -2.0, "Si27": -0.59, "Si28": -0.59}, "gap_eV": {"r²SCAN+rVV10": 1.11, "HSE06-D3(BJ)": 1.45}, "band_edges_from_the_vacuum_eV": {"r²SCAN+rVV10": {"highest_filled": -5.06, "lowest_empty": -3.95}, "HSE06-D3(BJ)": {"highest_filled": -5.25, "lowest_empty": -3.8}}, "dipole_e_Å": 0.43}, {"state": "the arriving gas", "is": "a molecule of SiH₃Cl", "lengths_Å": {"Si303–Cl304": 2.05}, "stiff_vibrations_per_cm": [2246, 2255, 2256], "bonded_neighbours_Å": {"Si303": "H306 1.48, H305 1.48, H307 1.48, Cl304 2.05", "Cl304": "Si303 2.05"}, "loewdin_charges_e": {"Si303": 0.8, "Cl304": -0.26, "mean of all atoms": 0.06}, "homo_lumo_gap_eV": {"r²SCAN+rVV10": 7.31, "HSE06-D3(BJ)": 7.88}}, {"state": "the adsorbed complex", "is": "a minimum off the path, the lowest that was found with the gas whole, which may lie at another site", "energy_eV": -0.3, "lengths_Å": {"Si303–Cl304": 2.06, "Si303–Si28": 3.62, "Si303–H293": 3.03}, "stiff_vibrations_per_cm": [2162, 2168, 2232, 2240, 2254], "bonded_neighbours_Å": {"Si28": "Si59 2.32, Si4 2.34, Si60 2.35", "H293": "Si25 1.50", "Si303": "H305 1.48, H307 1.48, H306 1.48, Cl304 2.06", "Cl304": "Si303 2.06"}, "loewdin_charges_e": {"Si28": 0.01, "H293": -0.07, "Si303": 0.75, "Cl304": -0.25, "mean of all atoms": 0.04}, "moments_muB": {"cell": -2.0, "Si27": -0.59, "Si28": -0.55}, "gap_eV": {"r²SCAN+rVV10": 1.1, "HSE06-D3(BJ)": 1.44}, "dipole_e_Å": 0.36}, {"state": "the path's start", "is": "a minimum", "energy_eV": -0.13, "lengths_Å": {"Si303–Si27": 3.87, "Cl304–Si28": 2.42, "Si303–Cl304": 2.14}}, {"state": "the saddle", "is": "a saddle", "energy_eV": 0.05, "lengths_Å": {"Si303–Si27": 3.13, "Cl304–Si28": 2.28, "Si303–Cl304": 2.26}, "angles_deg": {"Cl304–Si303–Si27": 86, "Si303–Cl304–Si28": 118}, "imaginary_wavenumber_per_cm": 191, "stiff_vibrations_per_cm": [2126, 2155, 2168, 2240, 2295], "bonded_neighbours_Å": {"Si27": "Si59 2.34, Si3 2.36, Si58 2.41", "Si28": "Cl304 2.28, Si59 2.32, Si4 2.34, Si60 2.37", "Si303": "H306 1.47, H305 1.47, H307 1.49, Cl304 2.26", "Cl304": "Si303 2.26, Si28 2.28"}, "loewdin_charges_e": {"Si27": -0.24, "Si28": 0.28, "Si303": 0.68, "Cl304": -0.07, "mean of all atoms": 0.04}, "gap_eV": {"r²SCAN+rVV10": 1.48, "HSE06-D3(BJ)": 1.9}, "dipole_e_Å": 0.61}, {"state": "the path's end", "is": "a minimum", "energy_eV": -2.3, "lengths_Å": {"Si303–Si27": 2.36, "Cl304–Si28": 2.09, "Si303–Cl304": 3.96}, "stiff_vibrations_per_cm": [2162, 2168, 2196, 2203, 2253], "bonded_neighbours_Å": {"Si27": "Si59 2.35, Si3 2.36, Si303 2.36, Si58 2.38", "Si28": "Cl304 2.09, Si59 2.35, Si4 2.35, Si60 2.36", "Si303": "H307 1.48, H305 1.49, H306 1.49, Si27 2.36", "Cl304": "Si28 2.09"}, "loewdin_charges_e": {"Si27": -0.02, "Si28": 0.36, "Si303": 0.4, "Cl304": -0.24, "mean of all atoms": 0.04}, "gap_eV": {"r²SCAN+rVV10": 1.98, "HSE06-D3(BJ)": 2.43}, "dipole_e_Å": 0.35}]}, "structures": {"about": "Positions in Å of the reacting groups and the atoms that hold them, with the vacuum along +z. The slab is periodic in its plane, so two bonded atoms may be printed a cell apart. The minima and saddles are r²SCAN+rVV10's.", "the path's start": "Si3 8.34 15.31 14.93; Si4 10.75 15.47 14.97; Si27 7.76 13.19 14.01; Si28 11.44 13.74 13.56; Si58 5.87 13.48 12.56; Si59 9.46 13.36 12.39; Si60 13.50 13.49 12.45; Si303 10.25 11.60 16.50; Cl304 11.90 12.04 15.21; H305 9.69 12.91 16.87; H306 9.35 10.72 15.75; H307 10.93 10.93 17.62", "the saddle": "Si3 8.36 15.38 14.93; Si4 10.77 15.50 14.98; Si27 7.85 13.28 13.98; Si28 11.39 13.71 13.61; Si58 5.88 13.45 12.59; Si59 9.49 13.43 12.31; Si60 13.47 13.45 12.51; Si303 9.32 11.96 16.40; Cl304 11.17 12.01 15.11; H305 8.98 13.31 16.88; H306 8.27 10.95 16.14; H307 10.19 11.35 17.44", "the path's end": "Si3 8.40 15.48 14.97; Si4 10.81 15.48 14.99; Si27 7.76 13.52 13.84; Si28 11.49 13.59 13.76; Si58 5.78 13.48 12.52; Si59 9.60 13.36 12.39; Si60 13.47 13.50 12.48; Si303 7.69 12.05 15.69; Cl304 11.62 12.04 15.16; H305 7.84 12.90 16.90; H306 6.37 11.36 15.77; H307 8.78 11.05 15.70"}, "notes_on_the_results": {"doubts": ["The total spin changes between the reactants apart and the path's start. The crossing between the spin states wasn't calculated, and may lie higher or slow the step."]}, "run_times": ["relaxations with the learned potential PET-MAD and D3(BJ) (302 atoms): 51 s on 8 vCPUs (AMD EPYC).", "r²SCAN+rVV10 relaxation in our DFT code, with the learned potential PET-MAD choosing the steps, 2 runs (302 atoms): 612 to 679 s each on 16 vCPUs (AMD EPYC).", "a run of our DFT code that needed more memory, 19 runs (302 to 307 atoms): 190 to 886 s each on 16 vCPUs (AMD EPYC, Intel Xeon).", "r²SCAN+rVV10 single point in our DFT code, with a search for lower electronic states, 9 runs (302 to 307 atoms): 257 to 685 s each on 32 vCPUs (AMD EPYC, Intel Xeon).", "r²SCAN+rVV10 single point in our DFT code, with a search for lower electronic states (302 atoms): 1,069 s on 16 vCPUs (AMD EPYC).", "search for the step's paths with the learned potential PET-MAD and D3(BJ) (307 atoms): 2,513 s on 16 vCPUs (Intel Xeon).", "r²SCAN+rVV10 relaxation in our DFT code, with the learned potential PET-MAD choosing the steps, 5 runs (302 to 307 atoms): 321 to 1,311 s each on 32 vCPUs (AMD EPYC, Intel Xeon).", "r²SCAN+rVV10 relaxation of a molecule in our DFT code, with the learned potential PET-MAD choosing the steps (5 atoms): 15 s on 8 vCPUs (AMD EPYC).", "r²SCAN+rVV10 single point of a molecule in our DFT code, with a search for lower electronic states (5 atoms): 17 s on 8 vCPUs (AMD EPYC).", "r²SCAN+rVV10 search for saddles and their ends in our DFT code, with the learned potential PET-MAD choosing the steps (307 atoms): 5,965 s on 32 vCPUs (AMD EPYC).", "rev-vdW-DF2 single point of a molecule in our DFT code, with a search for lower electronic states (5 atoms): 19 s on 8 vCPUs (AMD EPYC).", "RPBE single point of a molecule in our DFT code, with a search for lower electronic states (5 atoms): 10 s on 8 vCPUs (AMD EPYC).", "HSE06-D3(BJ) single point of a molecule in our DFT code, with a search for lower electronic states (5 atoms): 18 s on 8 vCPUs (AMD EPYC).", "rev-vdW-DF2 single point in our DFT code, with a search for lower electronic states (302 atoms): 524 s on 32 vCPUs (AMD EPYC).", "RPBE single point in our DFT code, with a search for lower electronic states (302 atoms): 738 s on 16 vCPUs (AMD EPYC).", "HSE06-D3(BJ) single point in our DFT code, with a search for lower electronic states (302 atoms): 44 s on one H200.", "rev-vdW-DF2 single points on 3 structures in our DFT code, with a search for lower electronic states (307 atoms): 713 s on 32 vCPUs (AMD EPYC).", "RPBE single points on 3 structures in our DFT code, with a search for lower electronic states (307 atoms): 1,514 s on 16 vCPUs (AMD EPYC).", "HSE06-D3(BJ) single points on 3 structures in our DFT code, with a search for lower electronic states (307 atoms): 139 s on one H200.", "r²SCAN+rVV10 force constants by finite differences in our DFT code, 2 runs (302 to 307 atoms): 2,759 to 4,752 s each on 32 vCPUs (AMD EPYC).", "r²SCAN+rVV10 force constants by finite differences in our DFT code, 2 runs (307 atoms): 3,747 to 3,792 s each on 16 vCPUs (AMD EPYC).", "r²SCAN+rVV10 force constants by finite differences in our DFT code (5 atoms): 81 s on 8 vCPUs (AMD EPYC)."]}